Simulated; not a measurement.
{"formula": "Y2Ti2O7", "space_group": "C2/m", "property": "effective masses", "method": {"name": "r²SCAN without spin–orbit coupling or phonons, as the bare bands' conductivity masses, averaged over each edge's carriers at 300 K", "program": "The DFT code and BoltzTraP2 26.3.1"}, "notes": ["A carrier's mass is the harmonic mean over directions.", "The distance to the next band is the least at one k-point, among the states within 0.1 eV of the edge.", "Coordinates of k are in the reciprocal axes of the conventional cell.", "The remaining notes are on the crystal's structure and ground state.", "In a wide-gap oxide of Ti, V, Nb, Ta, Mo or W, the gap in r²SCAN is typically 0 to 15% below the measured edge of absorption, by our tests."], "caution": "Some of these results are doubtful; see the notes after them.", "values": {"electron_mass_mₑ": 8.1, "electron_masses_by_direction_mₑ": {"at 30° from a": 4.9, "at 30° from the normal to the ab plane": 10, "along b": 14}, "electron_density_of_states_mass_mₑ": 17, "effective_density_of_conduction_states_at_300_K_per_cm3": 1.8e+21, "conduction_bottom_at": "near k = (0.35, 0, −0.15)", "distance_to_the_next_conduction_band_eV": 0.0, "hole_mass_mₑ": 2.3, "hole_masses_by_direction_mₑ": {"at 23° from the normal to the bc plane": 1.2, "along b": 4.0, "at 23° from c": 4.3}, "hole_density_of_states_mass_mₑ": 2.7, "effective_density_of_valence_states_at_300_K_per_cm3": 1.1e+20, "valence_top_at": "zone-boundary point k = (0, 1, 0)", "distance_to_the_next_valence_band_eV": 0.18}, "structure": {"cell": {"a": 6.768, "b": 9.361, "c": 5.218, "beta": 101.17}, "sites": [["Y", "4g", 0, 0.3098, 0], ["Ti", "4i", 0.2449, 0, 0.4027], ["O", "2c", 0, 0, 0.5], ["O", "4i", 0.4219, 0, 0.7226], ["O", "8j", 0.2337, 0.1626, 0.2082]], "relaxed_in": "r²SCAN", "starting_structure": "a calculated one from the Alexandria database"}, "ground_state": {"method": "r²SCAN", "program": "dft", "energy_above_hull_meV_per_atom": 43, "magnetic_order": "none"}, "notes_on_the_results": {"notes": ["The interpolation failed our checks on a uniform k-mesh of 360 points, so these masses are from one of 972, with any finer points near the band edges.", "The remaining notes are on the crystal's structure and ground state.", "The crystal lies 43 meV per atom above another structure of this formula, one built by analogy with a form of Nd₂Ti₂O₇, in space group P2_1.", "Another structure of this formula, a measured one (COD 4030878) in space group Fd-3m, lies 34 meV per atom below the crystal."], "on_the_method": {"known_error": "We have no test on bands as narrow as its electrons', whose masses depend strongly on the functional, and whose real carriers often hop as small polarons, while in our tests the holes' masses of nine semiconductors were 13% off HSE06's."}}, "run_times": {"this_property": ["r²SCAN single point with band energies, 3 runs (11 atoms, 64 k-points): from 7 s (bands at 1 k-point) to 12 s (bands at 109 k-points) on 4 vCPUs (AMD EPYC), summing to 26 s.", "r²SCAN single point with band energies, 9 runs (11 atoms, 64 k-points): from 5 s (bands at 190 k-points) to 15 s (bands at 761 k-points) on 16 vCPUs (AMD EPYC), summing to 79 s.", "BoltzTraP2, band interpolation and Boltzmann transport (11 atoms, 7 bands, 549 irreducible k-points): 8 s on 4 vCPUs (AMD EPYC).", "BoltzTraP2, band interpolation and Boltzmann transport (11 atoms, 7 bands, 1,780 irreducible k-points): 31 s on 32 vCPUs (AMD EPYC).", "Together these used 40 vCPU-minutes."]}}